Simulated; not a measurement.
{"formula": "Na4Y3InO8", "space_group": "R-3m", "property": "electric field gradients and quadrupole couplings", "method": {"name": "r²SCAN", "program": "dft", "known_error": "In our tests on 74 crystals, 83 quadrupole couplings of various elements lay typically 10% from the measured ones, and within 25% four times in five, though small ones can be far off."}, "notes": ["The gradients are for atoms at rest. Vzz is the tensor's principal value of largest size. A coupling is the size of eQVzz/h, for the isotope's tabulated quadrupole moment Q (Stone, IAEA, INDC(NDS)-0833, 2021). A site's number counts its element's sites in the structure's order.", "Spin–orbit coupling is left out, which can move the gradients at and beside In. In our tests it moved some heavy elements' by next to nothing, and Bi's in Bi₂Se₃ by over half.", "The remaining notes are on the crystal's structure and ground state.", "The gap in r²SCAN is typically 20 to 30% too narrow, by our tests."], "structure": {"cell": {"a": 6.717, "c": 16.505}, "sites": [["Na", "3a", 0, 0, 0], ["Na", "9e", 0.5, 0, 0], ["Y", "9d", 0.5, 0, 0.5], ["In", "3b", 0, 0, 0.5], ["O", "6c", 0, 0, 0.2372], ["O", "18h", 0.164, 0.836, 0.5719]], "relaxed_in": "r²SCAN", "starting_structure": "a calculated one from the Alexandria database"}, "values": {"sites": {"Na1": {"Vzz_1e21_V_per_m2": -0.026, "asymmetry": 0.0, "isotope": "23Na", "quadrupole_coupling_size_MHz": 0.066, "highest_NQR_line_MHz": 0.033}, "Na2": {"Vzz_1e21_V_per_m2": -0.41, "asymmetry": 0.12, "isotope": "23Na", "quadrupole_coupling_size_MHz": 1.02, "highest_NQR_line_MHz": 0.511}, "Y": {"Vzz_1e21_V_per_m2": 7.14, "asymmetry": 0.05}, "In": {"Vzz_1e21_V_per_m2": 3.91, "asymmetry": 0.0, "Vzz_axis": "along c", "isotope": "115In", "quadrupole_coupling_size_MHz": 72.9, "highest_NQR_line_MHz": 12.2}, "O1": {"Vzz_1e21_V_per_m2": 0.73, "asymmetry": 0.0, "isotope": "17O", "quadrupole_coupling_size_MHz": 0.449, "highest_NQR_line_MHz": 0.135}, "O2": {"Vzz_1e21_V_per_m2": 4.94, "asymmetry": 0.08, "isotope": "17O", "quadrupole_coupling_size_MHz": 3.05, "highest_NQR_line_MHz": 0.915}}}, "ground_state": {"method": "r²SCAN", "program": "dft", "energy_above_hull_meV_per_atom": 30, "magnetic_order": "none"}, "notes_on_the_results": {"notes": ["By Löwdin's projections, In's p orbital along the axis of Vzz holds 0.42 electrons, and the two across it 0.43 each on average. These counts move charge from anions to cations, so they compare only between sites with like neighbours, and to about 0.03 electron. In our tests an imbalance of under 0.2 electron followed the gradient poorly."]}, "run_times": {"this_property": ["r²SCAN single point with electric field gradients (16 atoms, 6×6×6 k-mesh): 15 s on 4 vCPUs (Intel Xeon).", "r²SCAN single point (16 atoms, 6×6×6 k-mesh): 24 s on 4 vCPUs (Intel Xeon).", "Together these used 2.6 vCPU-minutes."]}}